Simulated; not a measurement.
{"formula": "TaMnCoGa", "space_group": "F-43m", "property": "relaxed structure and formation energy", "method": {"name": "r²SCAN", "program": "dft", "known_error": "On alloys and other crystals with few anions or none in our tests, it missed measured formation enthalpies by 0.05 eV per atom and volumes by 1.5% on average. Its competing phases and elements may have used one too. Put on one zero, their energies agreed within 0.13 meV per atom in nine of ten, but about one magnetic run in fifty ended in another state."}, "notes": ["A learned potential took the relaxation's first steps, and DFT finished it. No distortion of lower symmetry was looked for, except any that an order of spins or orbitals brings, so the crystal may be unstable against one.", "The values with spin–orbit coupling rest on a further run, with no atom moved. All the others leave it out.", "The hull is built from a list of measured and predicted phases of these elements, in the same method. Most of those were relaxed by a learned potential and then loosely by DFT, which in a few left the potential's cell as it was.", "In our tests the cohesive energies of 22 transition metals missed by 0.4 eV per atom on average, and a compound carries its elements' errors in proportion.", "Our list of phases has no other structure of this formula, so none was compared.", "r²SCAN puts the magnetic metals Cr, Fe and Co too low in energy beside many of their compounds, so one that has been made can seem unstable, most of all where that element is among its competing phases. In our tests, the formation energies of CoSb, Co₂P, Zr₂Co, HfCo₂, FeGe, FeSi and Cr₃Si lay about 0.1 to 0.2 eV per atom above measured ones, but those of Pt's alloys with Cr or Fe (CrPt₃, FePt, FePt₃ and Fe₃Pt) lay about as far below.", "In an intermetallic compound, boride, carbide or silicide of a transition metal, the gap in r²SCAN can be too wide as well as too narrow."], "caution": "Some of these results are doubtful; see the notes after them.", "values": {"formation_energy_eV_per_atom": -0.179, "energy_above_hull_meV_per_atom": 139, "cohesive_energy_eV_per_atom": 4.87, "band_gap_eV": 0.19, "gap_is_direct": false, "least_direct_gap_eV": 0.3, "density_g_per_cm3": 11.82, "volume_Å3_per_atom": 12.8, "magnetic_order": "none", "list_of_orders": [{"order": "spins opposed in 1/3 of the Co–Mn pairs at 3.02 Å and 2/3 of the Co–Co pairs at 4.27 Å (2.4 μB on Mn and 1.4 μB on Co)", "energy_meV_per_magnetic_atom": -58}, {"order": "Co opposed to Mn (spins opposed in all of the Co–Mn pairs at 3.02 Å and none of the Co–Co pairs at 4.27 Å) (0.7 μB on Mn and 0.8 μB on Co)", "energy_meV_per_magnetic_atom": -29}, {"order": "spins opposed in half of the Co–Co pairs at 4.27 Å (0.4 μB on Co)", "energy_meV_per_magnetic_atom": -27}, {"order": "parallel spins (3.1 μB on Mn and 1.6 μB on Co)", "energy_meV_per_magnetic_atom": 0}], "formation_energy_with_spin_orbit_eV_per_atom": -0.182, "band_gap_with_spin_orbit_eV": 0.14, "least_direct_gap_with_spin_orbit_eV": 0.26, "dimensions_of_bonding": 3, "is_polar": false, "nearest_neighbours_Å": {"Mn–Ga": 2.55, "Ta–Co": 2.55}, "neighbours": {"Ta": "4 Co at 2.55 Å, 4 Mn at 2.55 Å and 6 Ga at 2.95 Å", "Mn": "4 Ga at 2.55 Å, 4 Ta at 2.55 Å and 6 Co at 2.95 Å", "Co": "4 Ta at 2.55 Å, 4 Ga at 2.55 Å and 6 Mn at 2.95 Å", "Ga": "4 Mn at 2.55 Å, 4 Co at 2.55 Å and 6 Ta at 2.95 Å"}, "lowest_mixture_of_other_formulas": [{"formula": "Ta3Ga2", "space_group": "P4/mbm", "share_of_atoms": 0.312, "formation_energy_eV_per_atom": -0.364, "structure_is_from": "the Materials Project"}, {"formula": "Mn2CoGa", "space_group": "Cmcm", "share_of_atoms": 0.25, "formation_energy_eV_per_atom": -0.277, "structure_is_from": "our own calculations"}, {"formula": "Co2TaGa", "space_group": "Fm-3m", "share_of_atoms": 0.25, "formation_energy_eV_per_atom": -0.37, "structure_is_from": "the Materials Project"}, {"formula": "Mn2Co", "space_group": "I4/mmm", "share_of_atoms": 0.188, "formation_energy_eV_per_atom": -0.227, "structure_is_from": "our own calculations"}], "energy_above_that_mixture_meV_per_atom": 139}, "structure": {"cell": {"a": 5.894}, "sites": [["Ta", "4a", 0, 0, 0], ["Mn", "4c", 0.25, 0.25, 0.25], ["Co", "4d", 0.75, 0.75, 0.75], ["Ga", "4b", 0.5, 0.5, 0.5]], "relaxed_in": "r²SCAN", "before_relaxation": {"source": "a calculated one from the Open Quantum Materials Database", "space_group": "F-43m", "cell": {"a": 5.938}, "sites": [["Ta", "4a", 0, 0, 0], ["Mn", "4c", 0.25, 0.25, 0.25], ["Co", "4d", 0.75, 0.75, 0.75], ["Ga", "4b", 0.5, 0.5, 0.5]]}}, "notes_on_the_results": {"notes": ["With a gap as narrow as this crystal's, r²SCAN can put the wrong valley lowest, as it does in Ge.", "The formation energy is relative to bcc Ta, antiferromagnetic δ-Mn (lower in r²SCAN than its usual form), ferromagnetic fcc Co (lower in r²SCAN than its usual form) and α-Ga.", "This is the lowest state found from seven collinear starts. The list's distances and energies, per Mn or Co atom, are from rougher runs with fewer k-points, on the structure relaxed from parallel spins. With the two compared states relaxed and with the full k-points, this state lies 125 meV per Mn or Co atom below parallel spins. The list leaves out further states, from +23 up.", "The band gap is indirect, from Γ to X. The least direct gap lies at Γ.", "Spin–orbit coupling changes the gap little, and narrows the direct gaps little on average, so the bands are taken not to be inverted by it."]}, "run_times": {"relaxation_and_ground_state": ["The learned potential PET-OMat, first guess at the structure, which DFT may not use (4 atoms): 11 s on 4 vCPUs (AMD EPYC).", "r²SCAN single point, 3 runs (spin-polarised): from 9 s (4 atoms, 6×6×6 k-mesh) to 3.3 min (8 atoms, 256 k-points, light settings) on 4 vCPUs (AMD EPYC), summing to 3.6 min.", "r²SCAN relaxation, 4 runs (4 atoms, 9×9×9 k-mesh): from 8 s (5 steps) to 19 s (spin-polarised, 6 steps) on 4 vCPUs (AMD EPYC), summing to 55 s.", "r²SCAN relaxation, 5 runs (spin-polarised): from 11 s (8 atoms, 196 k-points, 7 steps) to 19 s (8 atoms, 360 k-points, 6 steps) on 16 vCPUs (AMD EPYC), summing to 72 s.", "r²SCAN single point, 9 runs: from 6 s (4 atoms, 9×9×9 k-mesh) to 21 s (8 atoms, 256 k-points, spin-polarised, light settings) on 4 vCPUs (AMD EPYC), summing to 95 s.", "r²SCAN single point with band energies, 3 runs (4 atoms, 432 k-points): from 6 s (bands at 11 k-points) to 9 s (bands at 97 k-points) on 4 vCPUs (AMD EPYC), summing to 22 s.", "r²SCAN+SOC single point with band energies, 2 runs (4 atoms, 6×6×6 k-mesh): 9 s (with a search for the band edges over many further k-points) and 11 s (bands at 8 k-points) on 4 vCPUs (AMD EPYC).", "Together these used 47 vCPU-minutes."]}}